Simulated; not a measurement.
{"formula": "W4Cr9", "space_group": "R-3m", "property": "electric field gradients and quadrupole couplings", "method": {"name": "r²SCAN", "program": "dft", "known_error": "In our tests on 74 crystals, none a known magnet or with a U, 83 quadrupole couplings lay typically 10% from the measured ones, but small ones can be far off, and in four salts with nearly degenerate d orbitals Fe's Mössbauer splittings were mostly 1.6 to 3 times too large."}, "notes": ["The gradients are for atoms at rest. Vzz is the tensor's principal value of largest size. A coupling is the size of eQVzz/h, for the isotope's tabulated quadrupole moment Q (Stone, IAEA, INDC(NDS)-0833, 2021). A site's number counts its element's sites in the structure's order.", "Spin–orbit coupling is left out, which can move the gradients at and beside W. In our tests it moved some heavy elements' by next to nothing, and Bi's in Bi₂Se₃ by over half.", "We haven't compared a gradient at W1 and W2 with measurement, so the known error doesn't cover it.", "The gradients are those of the magnetic state, whose order, uneven filling of the orbitals or slight distortion can give a site a gradient or an asymmetry that the structure's symmetry forbids. Where it makes a site's atoms differ, the largest is given. An NQR line leaves out the hyperfine field of that order, which would split it.", "The remaining notes are on the crystal's structure and ground state.", "r²SCAN puts the magnetic metals Cr, Fe and Co too low in energy beside many of their compounds, so one that has been made can seem unstable, most of all where that element is among its competing phases.", "r²SCAN can give a metal moments that are too large, or that the real one lacks, and can choose the wrong order."], "caution": "Some of these results are doubtful; see the notes after them.", "values": {"sites": {"W1": {"Vzz_1e21_V_per_m2": -4.22, "asymmetry": 0.0}, "W2": {"Vzz_1e21_V_per_m2": 4.41, "asymmetry": 0.0}, "Cr1": {"Vzz_1e21_V_per_m2": -2.23, "asymmetry": 0.0, "Vzz_axis": "along c", "isotope": "53Cr", "quadrupole_coupling_size_MHz": 8.1, "highest_NQR_line_MHz": 4.05}, "Cr2": {"Vzz_1e21_V_per_m2": 0.93, "asymmetry": 0.0, "Vzz_axis": "along c (towards a neighbouring Cr)", "isotope": "53Cr", "quadrupole_coupling_size_MHz": 3.36, "highest_NQR_line_MHz": 1.68}, "Cr3": {"Vzz_1e21_V_per_m2": 1.49, "asymmetry": 0.82, "Vzz_axis": "at right angles to c", "isotope": "53Cr", "quadrupole_coupling_size_MHz": 5.42, "highest_NQR_line_MHz": 3.0}}}, "structure": {"cell": {"a": 4.733, "c": 26.164}, "sites": [["W", "6c", 0, 0, 0.1671], ["W", "6c", 0, 0, 0.3494], ["Cr", "3a", 0, 0, 0], ["Cr", "6c", 0, 0, 0.4558], ["Cr", "18h", 0.1655, 0.8345, 0.7433]], "relaxed_in": "r²SCAN", "starting_structure": "a calculated one from the Open Quantum Materials Database"}, "ground_state": {"method": "r²SCAN", "program": "dft", "energy_above_hull_meV_per_atom": 255, "magnetic_order": "antiferromagnetic"}, "notes_on_the_results": {"notes": ["By Löwdin's projections, Cr1's d orbitals hold 5.24 electrons, and dxy + dx²−y² − (dxz + dyz)/2 − dz² is −0.12, with z along the axis of Vzz; Cr2's d orbitals hold 5.06 electrons, and dxy + dx²−y² − (dxz + dyz)/2 − dz² is −0.08, with z along the axis of Vzz; Cr3's d orbitals hold 5.24 electrons, and dxy + dx²−y² − (dxz + dyz)/2 − dz² is +0.05, with z along the axis of Vzz. These counts move charge from anions to cations, so they compare only between sites with like neighbours, and to about 0.03 electron. A positive imbalance makes Vzz more positive, but uneven p orbitals, which aren't counted, often outweigh it.", "At W1 and W2, a coarser mesh of k-points may change the gradient by up to a quarter, or by 0.04 × 10²¹ V/m² where it is small.", "Where the asymmetry is near 1, Vzz's sign and axis say little."]}, "run_times": {"this_property": ["r²SCAN single point with electric field gradients, 2 runs (13 atoms, spin-polarised): 60 s (578 k-points) and 85 s (1,323 k-points) on 16 vCPUs (AMD EPYC).", "r²SCAN single point (13 atoms, 578 k-points, spin-polarised): 75 s on 16 vCPUs (AMD EPYC).", "Together these used 59 vCPU-minutes."]}}